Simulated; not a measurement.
{"material": "amorphous SiO₂/largely crystalline HfO₂ with an oxide layer of 50% Ac and 50% Ce, at 3.6×10¹⁴ cations/cm²", "family": "thinner and thicker dipole layers between amorphous silica and largely crystalline hafnia", "design": {"dopant": "Ce", "codopant": "Ac", "share": 50, "cations": 4}, "added_cations_1e14_per_cm2": {"Ac": 1.81, "Ce": 1.81}, "method": "Learned potentials made this structure. NEP89 quenched the two films, and PET-MAD relaxed them, and then, with every mass set to 25 u, melted the middle of the stack at 5000 K, held it at 3200 K for 4.5 ps, cooled it to 1400 K in 9 ps and then to 100 K, and relaxed it. r²SCAN at 500 eV (PAW, Γ point, dipole correction) then relaxed it for up to 12 steps, towards 0.12 eV/Å. Atoms tagged 0 stayed where the potentials put them, and those tagged 2 moved as one body. The undoped stacks' and crystalline oxides' values were calculated beforehand in the DFT code, with the same PAW files. A threshold shift is the vacuum step of a blank, which is the same stack with a layer of HfO₂, less this stack's. The blank's layer has as many cations as this one. What HSE06 adds to the blank is taken from a blank with eight. No cell was tested for whether bonds still join the silica to the hafnia.", "check_against_measurements": "At this dose the method failed its check. With La, Al and Y, mean shifts from the blank were 0.165 V off, where predicting no shift gives 0.166, though the three came out in the measured order. From the stack with no layer, which wasn't the check's zero, they were 0.05 V off. The measured values were interpolated or scaled from other doses, and the other elements and quantities are unchecked at this one. No measured shift was compared for Ac. No measured shift was compared for Ce.", "limits": "There is no silicon channel, gate metal or fixed charge, and the layer was put at the interface by hand. The potentials have no explicit long-range electrostatics. PET-MAD's energies favour large dipoles more than r²SCAN's do, so it probably exaggerates differences between layers. The slab's free faces can set its gap. The melt's height is fixed by an assumed volume for each oxide, which the added thickness mostly repeats.", "note": "This is one small glass. Its step scatters from glass to glass by 0.6 to 1.2 V, depending on the layer, so only the mean of many is a prediction. A state's shares are as the DFT code divides it among the atoms, and another division would give other shares.", "zero_of_the_shifts": "The blank only adds HfO₂ to HfO₂, which should shift nothing, yet its vacuum step lies 0.21 ± 0.05 V from that of the stack with no layer, for an unknown cause. So the zero of these shifts is unsure by about that much, and those from the blank were mostly more negative than the measured ones.", "threshold_shift_of_all_cells_V": {"mean": -0.385, "standard_error": 0.079, "cells": 124, "mean_from_the_stack_with_no_layer": -0.179}, "r2SCAN": {"vacuum_step_hafnia_less_silica_eV": -1.368, "slab_gap_eV": 1.669, "highest_filled_state_shares": {"O": 0.94, "Si": 0.03, "Hf": 0.01, "Ac": 0.02, "Ce": 0.0}, "lowest_empty_state_shares": {"O": 0.04, "Si": 0.0, "Hf": 0.0, "Ac": 0.0, "Ce": 0.96}, "threshold_shift_V": -0.054, "largest_force_left_eV_per_angstrom": 0.092, "dopants": {"Ac": {"effective_coordination_number": 5.52, "oxygen_bond_angstrom": 2.525, "share_of_its_oxygens_on_Si": 0.5, "share_of_its_oxygens_on_Hf": 0.5}, "Ce": {"effective_coordination_number": 3.57, "oxygen_bond_angstrom": 2.122, "share_of_its_oxygens_on_Si": 0.33, "share_of_its_oxygens_on_Hf": 0.78}}, "Si_O_Si_bridges": 41, "oxygens_on_one_Si": 14, "O_O_bonds": 0}, "HSE06_on_that_structure": {"vacuum_step_hafnia_less_silica_eV": -1.468, "slab_gap_eV": 3.336}, "structure_from_the_learned_potentials": {"cell_angstrom": [10.5, 10.5, 28.0], "elements": "O Si Si Si O O O Si O O O O O O O Si O O Si Si O O Si O O Si O O Si O Si O Si O Si O O O Si O O O O O Si Si O O O Si O O O O Si O O Si O O O O O Si O Si O Si Si Si O O O O Hf O O O Hf Hf O Hf O Hf Hf O O Hf O O O O Hf O O O O Hf Hf O O O Hf O O Hf O O O O Hf O Hf Hf O O Hf Hf Hf O O O O O O O O O Hf O O Hf Hf Hf Hf O O O O Hf O O O O Ac Ce O Ac O O Ce O O O O", "tags": "00010101100101010011101101110001011110000001000010010101011110101100010112121211111222221212111212222222112122211212121121221211112122121122211111111111111", "positions_angstrom": [[7.743, 0.365, 5.575], [9.655, 6.299, 8.194], [7.18, 1.645, 6.45], [8.644, 6.018, 11.092], [1.966, 5.513, 5.777], [2.841, 3.727, 9.776], [10.245, 7.582, 7.409], [2.025, 9.276, 10.337], [1.726, 0.37, 10.861], [6.762, 8.245, 5.381], [7.498, 1.3, 8.028], [7.977, 1.83, 11.187], [8.402, 5.485, 7.544], [9.677, 0.099, 10.359], [0.429, 5.288, 8.116], [9.796, 2.152, 14.688], [3.124, 0.401, 6.802], [3.268, 7.054, 7.54], [10.372, 9.809, 15.125], [3.637, 5.603, 13.177], [4.837, 5.557, 12.062], [9.973, 4.476, 5.824], [5.529, 6.687, 11.108], [5.563, 8.159, 11.792], [5.882, 6.712, 7.368], [4.499, 9.387, 12.075], [7.189, 10.026, 10.121], [4.835, 0.399, 11.693], [1.796, 0.036, 7.672], [5.55, 1.588, 6.251], [4.544, 6.226, 8.126], [0.867, 8.33, 10.889], [3.195, 3.532, 8.218], [9.29, 6.583, 9.722], [9.153, 2.88, 11.614], [0.07, 2.45, 10.885], [9.144, 2.618, 13.236], [1.057, 1.199, 8.566], [6.973, 10.341, 8.577], [4.412, 6.795, 5.242], [4.245, 4.676, 7.744], [9.366, 8.758, 5.39], [4.045, 2.17, 8.327], [9.361, 6.753, 12.321], [7.913, 9.271, 5.97], [8.308, 4.665, 6.146], [7.144, 5.593, 5.343], [2.264, 9.379, 8.717], [2.93, 4.142, 13.321], [2.872, 6.86, 5.962], [5.365, 10.351, 8.219], [4.779, 6.577, 9.681], [7.734, 9.245, 7.619], [3.349, 8.856, 11.077], [6.051, 6.814, 5.756], [8.485, 1.869, 15.607], [7.751, 3.126, 6.12], [7.484, 9.624, 14.077], [0.223, 0.827, 14.601], [0.122, 3.443, 15.115], [3.237, 1.35, 15.646], [1.903, 3.441, 7.206], [0.595, 5.866, 14.037], [0.908, 4.65, 6.683], [2.618, 6.758, 12.748], [8.23, 0.214, 11.13], [0.64, 10.018, 6.701], [0.274, 8.526, 6.209], [4.538, 0.976, 7.369], [0.457, 1.076, 10.096], [1.712, 7.989, 5.572], [6.437, 0.3, 14.573], [9.191, 7.239, 18.64], [2.33, 5.867, 20.937], [7.65, 6.018, 18.2], [10.303, 2.372, 20.73], [6.772, 8.194, 14.271], [2.331, 9.367, 20.94], [4.47, 10.291, 15.345], [4.654, 5.943, 18.711], [8.072, 6.655, 16.314], [0.304, 5.917, 18.566], [0.751, 0.525, 18.993], [3.797, 9.366, 22.337], [6.461, 0.623, 21.236], [7.576, 2.374, 20.938], [5.048, 5.872, 20.753], [6.461, 7.621, 21.236], [6.28, 4.266, 19.096], [5.092, 0.62, 22.71], [0.536, 8.77, 14.121], [7.907, 4.123, 22.754], [5.051, 2.574, 18.576], [4.051, 9.377, 13.666], [1.07, 4.151, 19.182], [7.574, 9.373, 20.941], [8.43, 9.675, 17.974], [3.796, 2.366, 22.338], [9.053, 2.371, 22.318], [10.346, 7.622, 22.685], [7.905, 0.624, 22.753], [10.302, 5.87, 20.73], [3.795, 5.866, 22.335], [5.048, 9.372, 20.754], [1.103, 7.715, 19.102], [10.148, 9.145, 18.632], [2.648, 7.616, 22.754], [9.201, 4.607, 18.064], [2.649, 4.116, 22.753], [5.092, 7.618, 22.711], [1.217, 0.616, 21.218], [3.801, 4.112, 18.088], [7.406, 0.667, 17.291], [1.216, 4.116, 21.216], [3.308, 9.491, 16.803], [2.648, 0.616, 22.758], [2.079, 0.586, 17.271], [9.053, 5.87, 22.318], [10.272, 2.624, 18.615], [1.134, 2.343, 17.166], [10.347, 4.118, 22.686], [0.932, 5.697, 16.705], [10.344, 0.621, 22.686], [5.092, 4.12, 22.712], [6.363, 7.321, 19.13], [5.049, 2.373, 20.755], [5.354, 2.774, 13.182], [8.75, 9.659, 15.122], [4.654, 9.488, 18.515], [5.779, 5.924, 17.033], [2.331, 2.365, 20.94], [6.3, 6.461, 15.157], [1.216, 7.617, 21.216], [9.052, 9.371, 22.318], [0.76, 7.428, 12.698], [7.575, 5.872, 20.939], [0.45, 9.726, 16.67], [3.632, 0.878, 18.557], [7.906, 7.621, 22.752], [6.461, 4.122, 21.236], [10.302, 9.371, 20.73], [7.34, 4.926, 14.481], [3.809, 7.672, 18.672], [6.178, 0.677, 19.037], [2.467, 3.97, 15.788], [6.616, 2.787, 14.578], [5.879, 2.209, 16.774], [3.596, 2.431, 11.557], [7.064, 6.236, 10.984], [8.533, 1.9, 18.303], [9.64, 5.487, 15.256], [5.802, 9.713, 16.886], [4.388, 5.872, 14.631], [8.853, 4.393, 11.248], [8.096, 10.018, 12.592]]}, "structure_after_r2SCAN": {"cell_angstrom": [10.5, 10.5, 28.0], "elements": "O Si Si Si O O O Si O O O O O O O Si O O Si Si O O Si O O Si O O Si O Si O Si O Si O O O Si O O O O O Si Si O O O Si O O O O Si O O Si O O O O O Si O Si O Si Si Si O O O O Hf O O O Hf Hf O Hf O Hf Hf O O Hf O O O O Hf O O O O Hf Hf O O O Hf O O Hf O O O O Hf O Hf Hf O O Hf Hf Hf O O O O O O O O O Hf O O Hf Hf Hf Hf O O O O Hf O O O O Ac Ce O Ac O O Ce O O O O", "tags": "00010101100101010011101101110001011110000001000010010101011110101100010112121211111222221212111212222222112122211212121121221211112122121122211111111111111", "positions_angstrom": [[7.743, 0.365, 5.575], [9.655, 6.299, 8.194], [7.18, 1.645, 6.45], [8.763, 6.051, 11.097], [1.966, 5.513, 5.777], [2.817, 3.756, 9.756], [10.245, 7.582, 7.409], [2.124, 9.317, 10.339], [1.812, 0.403, 10.86], [6.762, 8.245, 5.381], [7.498, 1.3, 8.028], [8.082, 1.85, 11.175], [8.402, 5.485, 7.544], [9.765, 0.102, 10.329], [0.429, 5.288, 8.116], [10.022, 2.169, 14.584], [3.124, 0.401, 6.802], [3.268, 7.054, 7.54], [10.597, 9.84, 15.028], [3.862, 5.642, 13.106], [5.042, 5.541, 11.991], [9.973, 4.476, 5.824], [5.656, 6.72, 11.049], [5.679, 8.18, 11.742], [5.882, 6.712, 7.368], [4.646, 9.43, 12.026], [7.256, 10.05, 10.112], [5.022, 0.434, 11.667], [1.796, 0.036, 7.672], [5.55, 1.588, 6.251], [4.544, 6.226, 8.126], [0.997, 8.338, 10.892], [3.195, 3.532, 8.218], [9.397, 6.624, 9.728], [9.256, 2.915, 11.559], [0.161, 2.479, 10.848], [9.312, 2.697, 13.183], [1.057, 1.199, 8.566], [6.973, 10.341, 8.577], [4.412, 6.795, 5.242], [4.245, 4.676, 7.744], [9.366, 8.758, 5.39], [4.045, 2.17, 8.327], [9.521, 6.716, 12.352], [7.913, 9.271, 5.97], [8.308, 4.665, 6.146], [7.144, 5.593, 5.343], [2.264, 9.379, 8.717], [3.127, 4.203, 13.24], [2.872, 6.86, 5.962], [5.365, 10.351, 8.219], [4.828, 6.587, 9.667], [7.734, 9.245, 7.619], [3.49, 8.943, 11.01], [6.051, 6.814, 5.756], [8.733, 1.855, 15.512], [7.751, 3.126, 6.12], [7.699, 9.66, 14.028], [0.411, 0.826, 14.385], [0.333, 3.445, 15.059], [3.539, 1.411, 15.544], [1.903, 3.441, 7.206], [0.906, 5.723, 13.828], [0.908, 4.65, 6.683], [2.894, 6.852, 12.685], [8.328, 0.229, 11.091], [0.64, 10.018, 6.701], [0.274, 8.526, 6.209], [4.538, 0.976, 7.369], [0.533, 1.087, 10.098], [1.712, 7.989, 5.572], [6.655, 0.354, 14.453], [9.525, 7.376, 18.465], [2.701, 6.02, 20.814], [7.982, 6.149, 18.074], [10.674, 2.524, 20.607], [6.96, 8.247, 14.215], [2.702, 9.52, 20.817], [4.723, 10.328, 15.258], [4.993, 6.061, 18.61], [8.389, 6.676, 16.144], [0.62, 6.06, 18.425], [1.122, 0.642, 18.896], [4.167, 9.519, 22.214], [6.832, 0.776, 21.112], [7.947, 2.527, 20.815], [5.419, 6.025, 20.63], [6.832, 7.774, 21.113], [6.627, 4.418, 18.979], [5.462, 0.773, 22.587], [0.704, 8.692, 14.099], [8.278, 4.276, 22.631], [5.389, 2.702, 18.461], [4.212, 9.397, 13.617], [1.437, 4.317, 19.047], [7.944, 9.525, 20.817], [8.747, 9.795, 17.936], [4.167, 2.518, 22.214], [9.424, 2.524, 22.195], [10.716, 7.774, 22.562], [8.276, 0.777, 22.63], [10.673, 6.023, 20.607], [4.166, 6.019, 22.212], [5.419, 9.524, 20.631], [1.438, 7.845, 18.974], [10.488, 9.284, 18.518], [3.019, 7.768, 22.63], [9.513, 4.714, 18.034], [3.019, 4.269, 22.63], [5.463, 7.77, 22.587], [1.587, 0.769, 21.095], [4.149, 4.239, 17.982], [7.74, 0.767, 17.211], [1.587, 4.269, 21.092], [3.598, 9.577, 16.762], [3.019, 0.769, 22.635], [2.409, 0.699, 17.196], [9.424, 6.023, 22.195], [10.601, 2.794, 18.504], [1.449, 2.444, 17.065], [10.718, 4.271, 22.563], [1.115, 5.832, 16.529], [10.715, 0.774, 22.563], [5.463, 4.273, 22.588], [6.719, 7.462, 19.012], [5.42, 2.526, 20.631], [5.493, 2.856, 13.196], [8.969, 9.689, 15.071], [4.994, 9.608, 18.43], [6.096, 6.066, 16.928], [2.702, 2.518, 20.816], [6.552, 6.481, 15.045], [1.587, 7.77, 21.092], [9.423, 9.523, 22.195], [0.988, 7.389, 12.648], [7.946, 6.024, 20.815], [0.731, 9.856, 16.547], [3.984, 1.024, 18.454], [8.277, 7.774, 22.629], [6.832, 4.275, 21.113], [10.672, 9.524, 20.607], [7.571, 4.935, 14.375], [4.156, 7.788, 18.585], [6.529, 0.822, 18.94], [2.719, 4.084, 15.704], [6.878, 2.789, 14.449], [6.219, 2.326, 16.668], [3.724, 2.477, 11.504], [7.2, 6.316, 10.929], [8.898, 2.014, 18.175], [9.887, 5.517, 15.045], [6.11, 9.842, 16.796], [4.628, 5.897, 14.556], [8.917, 4.417, 11.195], [8.296, 10.018, 12.543]]}, "run_times": ["melt and quench of 2 cells with the learned potential PET-MAD, 64 runs (155 atoms): 1,849 to 4,348 s each on 4 vCPUs (AMD EPYC, Intel Xeon).", "r²SCAN relaxation, 128 runs (155 atoms): 403 to 8,822 s each on 16 vCPUs (AMD EPYC, Intel Xeon).", "HSE06 single point, 4 runs (155 atoms): 722 to 1,228 s each on 16 vCPUs (AMD EPYC, Intel Xeon)."]}